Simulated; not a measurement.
{"formula": "NaCaP3O9", "space_group": "P-1", "property": "spin–orbit splittings at the band edges", "method": {"name": "r²SCAN with spin–orbit coupling", "program": "dft", "known_error": "In our tests on 11 semiconductors with no atom heavier than tellurium, r²SCAN's split-off energies were typically 5% under the measured ones (in Carrier and Wei, arXiv:cond-mat/0403409), while its gaps are usually too narrow, and its spin splittings have had only one test against measurement (Sakano et al., arXiv:1205.3005)."}, "notes": ["The bands, and so the gap, were made self-consistent with spin–orbit coupling, with no atom moved.", "The crystal has an inversion, which with time reversal keeps every level twofold, so no band's spins are split.", "Coordinates of k are in the reciprocal axes of the conventional cell.", "The remaining notes are on the crystal's structure and ground state.", "The gap in r²SCAN is typically 20 to 30% too narrow, by our tests."], "values": {"r²SCAN_gap_without_the_coupling_eV": 6.37, "r²SCAN_gap_with_the_coupling_eV": 6.37, "valence_top_at": "near k = (0.06, −0.1, 0.38)", "conduction_bottom_at": "Γ", "valence_spin_splitting_meV": 0, "valence_spin_splitting_coefficient_α_eV_Å": 0, "conduction_spin_splitting_meV": 0, "conduction_spin_splitting_coefficient_α_eV_Å": 0}, "structure": {"cell": {"a": 6.734, "b": 6.943, "c": 7.633, "alpha": 83.57, "beta": 81.29, "gamma": 82.87}, "sites": [["Na", "2i", 0.0353, 0.1257, 0.1595], ["Ca", "2i", 0.4869, 0.7741, 0.863], ["P", "2i", 0.1157, 0.6147, 0.2198], ["P", "2i", 0.3106, 0.8351, 0.4477], ["P", "2i", 0.3329, 0.298, 0.7762], ["O", "2i", 0.1222, 0.3646, 0.7111], ["O", "2i", 0.1598, 0.7677, 0.0689], ["O", "2i", 0.1805, 0.4061, 0.1968], ["O", "2i", 0.191, 0.669, 0.3958], ["O", "2i", 0.2622, 0.8432, 0.6436], ["O", "2i", 0.2855, 0.0154, 0.3247], ["O", "2i", 0.328, 0.1167, 0.9043], ["O", "2i", 0.4191, 0.4573, 0.8448], ["O", "2i", 0.4569, 0.2563, 0.5859]], "relaxed_in": "r²SCAN", "starting_structure": "a calculated one from the Materials Project"}, "ground_state": {"method": "r²SCAN", "program": "dft", "energy_above_hull_meV_per_atom": 0, "magnetic_order": "none"}, "notes_on_the_results": {"notes": ["Without the coupling, neither edge is a threefold level that lies clear of the other bands, so no split-off energy is given."]}, "run_times": {"this_property": ["r²SCAN+SOC single point with band energies (28 atoms, 36 k-points, with a search for the band edges over many further k-points): 32 s on 16 vCPUs (AMD EPYC)."]}}